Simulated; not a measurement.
{"step": "Al(CH3)3Cl* → Al(CH3)3* + Cl*", "face": "D0₂₃-ZrAl₃(110)", "about": "Part of a network of reactions for the thermal atomic layer deposition of ZrAl3 on itself. The slab was cut from the crystal at rev-vdW-DF2's lattice (a = 4.007, c = 17.296 Å), and is 8.6 Å thick, with its lowest 57% of atoms held and Al outermost. In rev-vdW-DF2 it had the lowest surface energy of 26 endings of 5 low-index faces that aren't polar, each in its smallest cell, at chemical potentials midway between those of the film's equilibria with its two neighbouring solids. In rev-vdW-DF2's tests of this slab with Cl, CO and an adatom, a finer k-mesh than the energies' moved an energy of adsorption by up to 0.03 eV (1.9%), a wider cell (where the site was the same) by 0.01 eV (0.7%), and more held layers by 0.05 eV (3.6%), where the percentages are of those energies' mean size. The film is taken to be this form of the crystal, though it may grow in another, or be amorphous.", "method": "Plane-wave PAW DFT in our DFT code. rev-vdW-DF2 made the structures and vibrations, from starts that learned potentials proposed, and r²SCAN+rVV10, optB88-vdW and RPBE are single points on those structures. optB88-vdW is close kin to rev-vdW-DF2, so their agreement shows little, and RPBE has no dispersion, so it binds large fragments too weakly. A star marks what is adsorbed. Each fragment is alone in its cell on a clean face, where a film that grows is crowded and rough. Energies are electronic, with no zero-point energy unless they say so. The slab is Al66Zr18, with its lowest 48 atoms held, in a cell of 1.47 nm² by 27.5 Å, with a dipole correction. Its k-mesh is 2×2 shifted for structures and 3×3 shifted for energies, which are extrapolated from a Gaussian smearing of 0.2 eV. Each energy had a search for lower electronic states. rev-vdW-DF2's also tested for a magnet, and the other methods have spin only where it found one. Wavenumbers are with the slab held still, so by the reduced mass the stretch of a bond to one of its atoms is too low, by up to about half where that atom is much the lighter. Reactants and products are each at their lowest found, and apart, from runs that aren't among those timed here. For a metal complex that any cycle doses, a whole silane, H2, O2, O3 and N2O, that is only among the forms in which it lands from the gas. Atoms count as bonded within 1.22 times the sum of their covalent radii plus 0.1 Å, and hollows of different stacking aren't told apart.", "search": "The learned potential PET-MAD began 36 scans and 80 guesses with the bonds half made, and refined the lowest, which it also tried at 24 other places. Another learned potential climbed from 32 copies of the lowest tops. DFT tried 4 of the lowest paths, and a lower one may exist. Moves between sites and conformers are taken to be faster than the step. One calculator jumped between all these structures, which is the likely cause of any warning on its trajectory's energy.", "known_errors": ["Against 15 barriers of small molecules on Ru, Rh, Ir and NiAl, derived from measurements (three are those of functionals that match molecular beams, one of them RPBE), the mean absolute error was 0.41 eV (46% of the mean size) in rev-vdW-DF2, 0.50 (55%) in r²SCAN+rVV10, 0.35 (39%) in optB88-vdW and 0.16 (18%) in RPBE. On average rev-vdW-DF2 put the 7 from the gas 0.56 eV (77%) too low, the 5 splittings on the surface 0.29 eV (31%) too low and the 3 recombinations 0.28 eV (22%) too high. In rev-vdW-DF2, 29 differences between them of over 0.2 eV (0.87 on average) were 58% off, and 86% had the right sign. So rev-vdW-DF2 missed our pass mark (0.2 eV and 25%, with differences under 50% off and 85% right in sign). RPBE met it. Trends between faces are barely tested. No measured case had a halogen, a precursor or a large ligand, or was on Mo or a silicide.", "In all 26 whole reactions that were checked against tabulated enthalpies (of metal halides, carbonyls and RuO₄), all four methods put the way from the gaseous precursor to the film too far uphill, by a mean 1.6 to 1.9 eV a molecule (47% to 57% of the mean size). Their spread doesn't show this error, and how it's shared among the steps is unknown.", "A random 162 steps were searched again on PET-MAD alone, about three times as hard and from another seed. In rev-vdW-DF2 its top was over 0.1 eV lower (about 14% of a typical barrier) in 24, and that much higher in 11. Only 10 of the lower ones were converged saddles that lead to the products, and those were at most 0.5 eV lower.", "As a test of the program alone, VASP made r²SCAN+rVV10 single points on the same structures for 1099 steps of smaller fragments without spin. Its barriers differed from our DFT code's by a mean 0.004 eV (0.6% of their mean size), and by at most 0.03."], "outcome": "The top is a saddle that was converged on DFT's forces, with a negative curvature along its mode. DFT relaxations from its two sides gave the structures before and after it. Those could stop at 0.05 eV/Å, so either may be a shelf and no true minimum.", "top_above_the_reactants_eV": {"r²SCAN+rVV10": 0.67, "optB88-vdW": 0.53, "RPBE": 0.6}, "reaction_energy_eV": {"rev-vdW-DF2": -0.7, "r²SCAN+rVV10": -0.83, "optB88-vdW": -0.55, "RPBE": -0.41, "range": "0.42 eV, 67% of their mean size (0.28 eV without RPBE)", "signs": "agree"}, "rates": {"about": "By transition-state theory, at kT/h over the highest in free energy of the top and the two sides, with no tunnelling, diffusion or count of equivalent paths. Where two fragments meet, a constant is per site, and is to be multiplied by both coverages. The adsorbate's atoms vibrate harmonically on a rigid slab, with imaginary modes and those under 50 cm⁻¹ raised to that, which understates the entropy of what is loosely bound.", "°C": [200, 300, 400], "forward": {"rev-vdW-DF2_zero_point_change_to_the_top_eV": -0.03, "rev-vdW-DF2_prefactor_over_the_top_at_300_°C_per_s": "5.0e+13", "log10_rate_constant_per_s": {"rev-vdW-DF2": [8.4, 9.4, 10.1], "r²SCAN+rVV10": [6.8, 8.1, 9.0], "optB88-vdW": [8.3, 9.3, 10.0], "RPBE": [7.6, 8.7, 9.5], "range": [1.6, 1.3, 1.1], "range_without_RPBE": [1.6, 1.3, 1.1]}}, "backward": {"rev-vdW-DF2_zero_point_change_to_the_top_eV": -0.03, "rev-vdW-DF2_prefactor_over_the_top_at_300_°C_per_s": "7.9e+14", "log10_rate_constant_per_s": {"rev-vdW-DF2": [2.1, 4.4, 6.0], "r²SCAN+rVV10": [-0.8, 2.0, 3.9], "optB88-vdW": [3.7, 5.7, 7.1], "RPBE": [4.4, 6.3, 7.6], "range": [5.2, 4.3, 3.7], "range_without_RPBE": [4.5, 3.7, 3.2]}}}, "in_rev-vdW-DF2": {"apart": {"Al(CH3)3Cl*": "C to 1 Al; Cl to 1 Al", "Al(CH3)3*": "Al to 2 Al and 1 Zr; C to 1 Al (×2)", "Cl*": "Cl to 2 Al"}, "along_the_path": {"before": {"eV_against_the_top_on_the_structures_mesh": -0.05, "parting_Al1–Cl14_Å": 2.75, "bonded": "Cl to 2 Al and 1 Zr"}, "top": {"eV_against_the_top_on_the_structures_mesh": 0.0, "parting_Al1–Cl14_Å": 3.52, "bonded": "Cl to 2 Al and 1 Zr"}, "after": {"eV_against_the_top_on_the_structures_mesh": -0.78, "parting_Al1–Cl14_Å": 4.03, "bonded": "Al to 2 Al and 1 Zr; C to 1 Al (×2); Cl to 2 Al and 1 Zr"}}, "at_the_top": {"bonds_to_the_slab_Å": {"Cl14–Al(s)": [2.46, 2.5], "Cl14–Zr(s)": [2.9]}, "own_bonds_Å": {"Al1–C2": 1.97, "Al1–C6": 1.97, "Al1–C10": 1.97}, "bader_charge_e": -0.95, "bader_charges_e": {"Al1": 2.24, "C2": -0.72, "C6": -0.73, "C10": -0.73, "Cl14": -0.88}, "work_function_eV": {"clean": 4.21, "with_it": 4.27}, "d_band_centre_of_the_bonded_atoms_when_clean_eV": 1.24, "largest_move_of_a_slab_atom_Å": 0.17, "wavenumbers_cm-1": "55i 24i 24 36 43 62 69 79 83 107 109 159 165 167 195 505 529 540 564 622 633 682 726 730 1163 1173 1183 1381 1387 1391 1398 1401 1407 2901 2910 2923 2960 2972 2984 2992 2996 3011", "structure_Å": "Al1 0.00 0.00 3.65; C2 -1.47 0.87 4.62; H3 -1.35 1.97 4.70; H4 -2.44 0.68 4.15; H5 -1.54 0.48 5.65; C6 -0.19 -1.90 3.15; H7 -1.24 -2.22 3.04; H8 0.27 -2.53 3.93; H9 0.34 -2.13 2.21; C10 1.75 0.88 3.42; H11 2.36 0.75 4.33; H12 2.32 0.45 2.58; H13 1.66 1.97 3.25; Cl14 -1.34 2.32 1.37; Zr(s) -1.91 2.85 -1.43; Al(s) 0.72 2.36 0.03; Al(s) -1.39 0.22 0.01"}}, "run_times": ["a search for a fragment's poses with the learned potential PET-MAD (98 atoms): 819 s on 16 vCPUs (Intel Xeon).", "a search for a step's saddles with the learned potential PET-MAD (98 atoms): 3,764 s on 16 vCPUs (AMD EPYC).", "rev-vdW-DF2 search for a saddle and its ends in our DFT code, with the learned potential PET-MAD choosing the steps (98 atoms): 816 s on 16 vCPUs (AMD EPYC).", "rev-vdW-DF2 relaxation of a slab in our DFT code (84 atoms): 34 s on 16 vCPUs (Intel Xeon).", "rev-vdW-DF2 single point on a slab in our DFT code, with a search for lower electronic states, 3 runs (84 to 98 atoms): 20 to 343 s each on 16 vCPUs (AMD EPYC).", "r²SCAN+rVV10 single point on a slab in our DFT code, with a search for lower electronic states, 2 runs (84 to 98 atoms): 112 to 134 s each on 16 vCPUs (AMD EPYC).", "optB88-vdW single point on a slab in our DFT code, with a search for lower electronic states, 2 runs (84 to 98 atoms): 55 to 71 s each on 16 vCPUs (AMD EPYC, Intel Xeon).", "RPBE single point on a slab in our DFT code, with a search for lower electronic states, 2 runs (84 to 98 atoms): 30 to 46 s each on 16 vCPUs (AMD EPYC, Intel Xeon).", "searches for saddles and their ends with a learned potential, and not DFT (98 atoms): 12 s on one shared H100.", "rev-vdW-DF2 force constants of an adsorbate by finite differences in our DFT code, 3 runs (98 atoms): 362 to 431 s each on 16 vCPUs (AMD EPYC)."]}